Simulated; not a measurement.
{"formula": "C12H11N5O6S", "space_group": "P-1", "property": "orbital make-up of the electronic states", "method": {"name": "r²SCAN+rVV10, with Löwdin's projections of the states", "program": "our DFT code", "known_error": "In our tests on 61 crystals, our DFT code and VASP agreed within 0.05 eV on a centre and 1 point on a share nine times in ten, but another choice of orbitals often changes a share by 10 to 60% of itself, and typically moves a centre by 0.1 eV, or by 0.3 for an early metal's d and 0.7 for a metal's p."}, "notes": ["Our DFT code projects the states on free atoms' orbitals, made orthogonal by Löwdin's method, and our own script averages over energy, so counts and shares are approximate.", "A shell's centre is the mean energy of the middle 80% of its filled states, over all its element's atoms, and its marks are the means around their 10% and 90% points. Its count includes its share of the bonds, so a formally empty shell has one too.", "Energies are from the valence-band top, and states are counted down to −12 eV. A shell may have gaps between its marks, so its centre is a mean and needn't be a level. Weight in a distant band can pull a mark far out, and the centre too.", "The shares of the highest filled and the lowest empty state are means over any states that are degenerate with them. Those within 0.3 eV can differ, since a flatter band nearby can outweigh that state.", "The rest of the states lies in shells that aren't named, such as most elements' outer s, or in no orbital, as between the atoms.", "The remaining notes are on the crystal's structure and ground state.", "In a crystal of molecules, the gap in r²SCAN+rVV10 was typically 35 to 45% narrower than by G₀W₀ in our tests."], "caution": "Some of these results are doubtful; see the notes after them.", "values": {"filled_shells": {"C 2p": {"electrons_per_atom": 2.6, "centre_eV": -4.99, "lower_mark_eV": -9.4, "upper_mark_eV": -1.3}, "H 1s": {"electrons_per_atom": 0.6, "centre_eV": -5.74, "lower_mark_eV": -9.7, "upper_mark_eV": -2.8}, "O 2p": {"electrons_per_atom": 4.5, "centre_eV": -3.48, "lower_mark_eV": -7.8, "upper_mark_eV": -1.1}, "N 2p": {"electrons_per_atom": 3.3, "centre_eV": -4.8, "lower_mark_eV": -9.6, "upper_mark_eV": -0.7}, "S 3p": {"electrons_per_atom": 1.5, "centre_eV": -7.39, "lower_mark_eV": -10.5, "upper_mark_eV": -4.2}}, "shares_within_0.3_eV_of_the_valence_band_top_percent": {"N 2p": 43, "C 2p": 39, "O 2p": 16, "H 1s": 1, "the rest": 1}, "shares_within_0.3_eV_of_the_conduction_band_bottom_percent": {"O 2p": 41, "C 2p": 29, "N 2p": 26, "S 3p": 1, "the rest": 3}, "shares_of_the_highest_filled_state_percent": {"N 2p": 49, "C 2p": 34, "O 2p": 15, "the rest": 1}, "shares_of_the_lowest_empty_state_percent": {"O 2p": 38, "C 2p": 34, "N 2p": 23, "S 3p": 1, "the rest": 3}}, "structure": {"cell": {"a": 5.336, "b": 11.292, "c": 11.731, "alpha": 79.46, "beta": 79.95, "gamma": 77.11}, "sites": [["C", "2i", -0.0076, 0.4403, 0.1624], ["C", "2i", 0.0508, 0.6364, 0.4266], ["C", "2i", 0.0626, 0.1807, 0.4333], ["C", "2i", 0.1348, 0.7171, 0.5909], ["C", "2i", 0.1446, 0.2619, 0.5957], ["C", "2i", 0.1886, 0.6268, 0.5191], ["C", "2i", 0.1991, 0.1697, 0.5264], ["C", "2i", 0.2877, -0.0066, 0.864], ["C", "2i", 0.3179, 0.1733, 0.9342], ["C", "2i", 0.3208, 0.3457, 0.0078], ["C", "2i", 0.3503, 0.7139, 0.1331], ["C", "2i", 0.4537, 0.8133, 0.1418], ["H", "2i", 0.0561, 0.7235, 0.8735], ["H", "2i", 0.0956, 0.5642, 0.3728], ["H", "2i", 0.1655, 0.9257, 0.8915], ["H", "2i", 0.2565, 0.2554, 0.6662], ["H", "2i", 0.1718, 0.6961, 0.187], ["H", "2i", 0.2675, 0.0361, 0.7739], ["H", "2i", 0.3087, 0.5046, 0.0723], ["H", "2i", 0.3376, 0.5471, 0.5387], ["H", "2i", 0.3518, 0.0901, 0.5412], ["H", "2i", 0.3595, 0.8768, 0.2022], ["H", "2i", 0.4902, 0.9515, 0.8706], ["O", "2i", 0.0728, 0.475, 0.7807], ["O", "2i", 0.1051, 0.1053, 0.2594], ["O", "2i", 0.1914, 0.0827, 0.9423], ["O", "2i", 0.2557, 0.9819, 0.4062], ["O", "2i", 0.41, 0.8008, 0.7164], ["O", "2i", 0.4645, 0.4146, 0.3191], ["N", "2i", 0.1454, 0.6532, 0.8257], ["N", "2i", 0.1449, 0.0826, 0.3613], ["N", "2i", 0.2059, 0.2526, 0.0084], ["N", "2i", 0.2113, 0.4322, 0.0803], ["N", "2i", 0.4584, 0.6339, 0.0594], ["S", "2i", 0.3364, 0.6897, 0.7037]], "relaxed_in": "r²SCAN+rVV10", "starting_structure": "a measured one from the Crystallography Open Database"}, "ground_state": {"method": "r²SCAN+rVV10", "program": "our DFT code", "energy_above_hull_meV_per_atom": 326, "magnetic_order": "none"}, "notes_on_the_results": {"notes": ["What a shell has below the lowest energy that is counted, as in the 2s bands of N, O and F, is left out, so its count can be short. That limit may run through a band here, so the marks and centres of S 3p may depend on it.", "The remaining notes are on the crystal's structure and ground state.", "Its volume ends 7% smaller than in the measured structure from which it began. The calculation leaves out thermal and zero-point expansion."]}, "run_times": {"this_property": ["Our DFT code, r²SCAN+rVV10 single point with density of states (70 atoms, 45 k-points, 275-point k-mesh for the density of states): 5.2 min on 16 vCPUs (Intel Xeon)."]}}